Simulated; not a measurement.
{"formula": "AlPO4", "space_group": "P3_121", "property": "band gap", "method": {"name": "HSE06, without phonons or spin–orbit coupling, but for the values that name the coupling", "program": "dft"}, "values": {"band_gap_eV": 7.71, "gap_type": "indirect", "valence_top_at": "K", "conduction_bottom_at": "Γ", "least_direct_gap_eV": 7.8, "least_direct_gap_at": "Γ", "band_gap_with_spin_orbit_eV": 7.71}, "measured": ["Measured on AlPO4 (phase not stated): optical gap 8.1 eV."], "structure": {"cell": {"a": 4.952, "c": 10.972}, "sites": [["Al", "3a", 0.4658, 0, "1/3"], ["P", "3b", 0.4659, 0, "5/6"], ["O", "6c", 0.1229, 0.7069, 0.2694], ["O", "6c", 0.1557, 0.7413, 0.7833]], "relaxed_in": "r²SCAN", "starting_structure": "a measured one from the Crystallography Open Database"}, "ground_state": {"method": "r²SCAN", "program": "dft", "energy_above_hull_meV_per_atom": 0, "band_gap_eV": 6.53, "magnetic_order": "none"}, "notes_on_the_results": {"notes": ["Spin–orbit coupling doesn't change the gap in r²SCAN on this structure, and so is taken not to change HSE06's."], "on_the_method": {"known_error": "In our tests on 19 crystals other than halides to which it gave over 6 eV, HSE06 missed the measured gap, mostly an edge of absorption, by 0.65 eV on average, and was usually too narrow."}}, "run_times": {"this_property": ["HSE06 single point with band energies (18 atoms, 36 k-points, bands at 1 k-point): 21 s on 16 vCPUs (AMD EPYC).", "r²SCAN+SOC single point with band energies (18 atoms, 75 k-points, with a search for the band edges over many further k-points): 52 s on 16 vCPUs (Intel Xeon).", "Together these used 19 vCPU-minutes.", "Of these, the runs added for a study of the band edges with spin–orbit coupling (methods run: r²SCAN+SOC) used 14 vCPU-minutes.", "A calculation may also rest on runs that weren't added for it."]}}